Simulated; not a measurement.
{"formula": "BaYFe4O7", "space_group": "C2", "property": "band gap", "method": {"name": "HSE06, without phonons or spin–orbit coupling", "program": "dft", "known_error": "In our tests on 44 magnetic insulators of 3d metals, HSE06 missed the measured gap, mostly an edge of absorption, by 0.7 eV on average, and was usually too wide."}, "notes": ["Whether the gap is direct is judged in the zone of the magnetic cell, which is twice as large as the crystal's primitive cell and folds its bands.", "The remaining notes are on the crystal's structure and ground state.", "r²SCAN+U can choose the wrong magnetic order, or give one to a crystal that really has none.", "With a U, an order of the d orbitals can distort a crystal far more than it really does."], "caution": "The crystal's structure or ground state is in some doubt; see the notes after the results.", "values": {"band_gap_eV": 2.05, "gap_type": "indirect, but nearly direct", "least_direct_gap_eV": 2.07, "sizes_of_the_largest_moments_within_atomic_spheres_μB": {"Fe": 3.59, "O": 0.21}}, "structure": {"cell": {"a": 8.54, "b": 9.407, "c": 6.028, "beta": 132.32}, "sites": [["Ba", "2a", 0, 0, 0], ["Y", "2b", 0, 0.2525, 0.5], ["Fe", "4c", 0.0235, 0.6464, 0.7466], ["Fe", "4c", 0.2449, 0.3888, 0.2599], ["O", "2a", 0, 0.5218, 0], ["O", "2b", 0, 0.0151, 0.5], ["O", "2b", 0, 0.4977, 0.5], ["O", "4c", 0.1965, 0.7781, 0.4074], ["O", "4c", 0.2011, 0.2292, 0.0033]], "relaxed_in": "r²SCAN+U (U = 2.5 eV on Fe)", "starting_structure": "a calculated one from the Materials Project"}, "ground_state": {"method": "r²SCAN+U", "program": "dft", "energy_above_hull_meV_per_atom": 48, "band_gap_eV": 1.27, "magnetic_order": "antiferromagnetic"}, "notes_on_the_results": {"notes": ["The remaining notes are on the crystal's structure and ground state.", "The crystal's relaxation began in space group I-4 with 13 atoms in the primitive cell, and didn't keep that symmetry.", "The lowest calculated mixture of competing phases rests on the fitted energy of Fe, with which that metal's compounds are usually off by 0.1 eV for each of its atoms, and seldom by over 0.3. Alloys and other metal-rich compounds of Fe are left out in r²SCAN+U, and one of them might lower the mixture."]}, "run_times": {"this_property": ["HSE06 single point with band energies (26 atoms, 30 k-points, bands at 6 k-points, spin-polarised): 2.1 min on 16 vCPUs (AMD EPYC)."]}}